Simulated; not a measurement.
{"formula": "GdCoTeO6", "space_group": "P-31c", "property": "magnetic ground state among collinear orders", "method": {"name": "r²SCAN+U (U = 2.3 eV on Co)", "program": "dft", "known_error": "On oxides and halides with a U in our tests, it told rightly whether a magnet has a net moment or is an antiferromagnet in 158 of 184, missed measured ordered moments by 0.3 μB on average, and gave an order to 10 of 11 that really have none. Its competing phases and elements may have used any of our builds. Put on one zero, their energies agreed within 0.13 meV per atom in nine of ten, but about one magnetic run in fifty ended in another state."}, "notes": ["The moments are spins alone, and a site's is that within a sphere whose radius is about 0.4 of its atom's shortest bond.", "The values with spin–orbit coupling rest on a further run, with no atom moved and the spins started along c. All the others leave it out.", "In our tests on oxides, the gap in r²SCAN with a U missed measured ones by 0.5 eV on average, and was about as often too wide as too narrow."], "caution": "Some of these results are doubtful; see the notes after them.", "structure": {"cell": {"a": 5.02, "c": 9.998}, "sites": [["Gd", "2b", 0, 0, 0], ["Co", "2c", "1/3", "2/3", 0.25], ["Te", "2d", "2/3", "1/3", 0.25], ["O", "12i", 0.0021, 0.3672, 0.1434]], "relaxed_in": "r²SCAN+U (U = 2.3 eV on Co)", "starting_structure": "a guess, made by putting other elements into another crystal's structure, and relaxing or resizing it with learned potentials"}, "values": {"magnetic_order": "ferromagnetic", "kind_of_order_is_decided_in_this_method": false, "net_moment_μB_per_formula_unit": 7.0, "magnetisation_T": 0.75, "site_moments_μB": {"Gd": 6.87}, "with_spin_orbit": {"sizes_of_spin_moments_μB": {"Gd": 6.85}, "net_spin_moment_μB_per_formula_unit": 6.97}, "without_it_on_the_same_k_points": {"sizes_of_spin_moments_μB": {"Gd": 6.87}, "net_spin_moment_μB_per_formula_unit": 7.0}, "list_of_orders": [{"order": "spins opposed in none of the Gd–Gd pairs at 5.00 Å and 2/3 at 5.02 Å", "energy_meV_per_magnetic_atom": -0.1}, {"order": "spins opposed in half of the Gd–Gd pairs at 5.00 Å and none at 5.02 Å", "energy_meV_per_magnetic_atom": 0.0}, {"order": "spins opposed in half of the Gd–Gd pairs at 5.00 Å and 2/3 at 5.02 Å", "energy_meV_per_magnetic_atom": 0.0}, {"order": "spins opposed in all of the Gd–Gd pairs at 5.00 Å and none at 5.02 Å", "energy_meV_per_magnetic_atom": 0.0}, {"order": "parallel spins", "energy_meV_per_magnetic_atom": 0}]}, "ground_state": {"method": "r²SCAN+U", "program": "dft", "energy_above_hull_meV_per_atom": 0}, "notes_on_the_results": {"notes": ["By their coarse meshes of k-points, the list's energies can be several meV off.", "The lowest orders that were compared lie within 1 meV per magnetic atom of each other, so in this method the crystal would order only below about 10 K, if at all, unless other pairs of spins couple more strongly.", "The magnetic order is undecided, since the lowest states are too close to rank with confidence. One of them has opposed spins and no net moment, and the values are for another.", "No state is clearly lower than this one, of those found from 12 collinear starts. The list's distances and energies, per Gd, are from rougher runs with fewer k-points, on the structure relaxed from parallel spins. With the full k-points, and relaxed only where that promised a gain, the best other state (spins opposed in all of the pairs at 5.00 Å and none at 5.02 Å) lies 0.1 meV per Gd lower. That is so slight that parallel spins are shown by convention. The gap depends on the order: in r²SCAN+U and on the same k-points, another state, with opposed spins and no net moment, has a gap that is 0.05 eV wider. The list leaves out further states, from 0.0 up.", "A run that starts from free atoms' orbitals, with high parallel spins, ends instead in another insulating state. That lies 106 meV per atom above the lowest state that a search of the orbitals finds, with both on a starting guess that a learned potential had relaxed and DFT hadn't."]}}